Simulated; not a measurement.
{"formula": "AlCr3VS8", "space_group": "R3m", "property": "altermagnetism and spin splitting", "method": {"name": "r²SCAN", "program": "dft", "known_error": "Its classing of a given order agreed with a second analysis for all 137 antiferromagnets in our tests, so it is as sure as the calculated order and structure."}, "notes": ["The remaining notes are on the crystal's structure and ground state.", "r²SCAN can choose the wrong magnetic order, or give one to a crystal that really has none."], "caution": "The crystal's structure or ground state is in some doubt; see the notes after the results.", "values": {"is_altermagnet": false, "largest_spin_moment_within_a_sphere_μB": 2.61}, "structure": {"cell": {"a": 6.978, "c": 16.875}, "sites": [["Al", "3a", 0, 0, 0], ["Cr", "9b", 0.1568, 0.8432, 0.4587], ["V", "3a", 0, 0, 0.6041], ["S", "3a", 0, 0, 0.3776], ["S", "3a", 0, 0, 0.8659], ["S", "9b", 0.1547, 0.8453, 0.7087], ["S", "9b", 0.1701, 0.8299, 0.2054]], "relaxed_in": "r²SCAN", "starting_structure": "a calculated one, made by putting other elements into a structure from the Materials Project or the Crystallography Open Database and relaxing it with the learned potential PET-OMat"}, "ground_state": {"method": "r²SCAN", "program": "dft", "energy_above_hull_meV_per_atom": 6, "magnetic_order": "antiferromagnetic"}, "notes_on_the_results": {"notes": ["In the calculated order, spins are opposed in 2/3 of the Cr–V pairs at 3.10 Å and in 2/3 of the Cr–Cr pairs at 3.28 Å. The real crystal's pattern can be another.", "It isn't an altermagnet, since a translation takes one spin's atoms to the other's, which makes the two spins' bands the same at every k-point. None of the orders that were searched is one.", "The remaining notes are on the crystal's structure and ground state.", "In its magnetic order, a distortion strains the crystal by up to 0.5% and shifts atoms by up to 0.03 Å, which is averaged out in the structure that is given.", "Without a U, the gap in r²SCAN of a compound with moments on an open d shell can be several times too narrow."]}}